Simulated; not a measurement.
{"formula": "KPuO4", "space_group": "C2/c", "property": "effective masses", "method": {"name": "r²SCAN without spin–orbit coupling or phonons, as the bare bands' conductivity masses, averaged over each edge's carriers at 300 K", "program": "The DFT code and BoltzTraP2 26.3.1"}, "notes": ["A carrier's mass is the harmonic mean over directions.", "The distance to the next band is the least at one k-point, among the states within 0.1 eV of the edge.", "The moments are held in their order, which a real crystal may have lost at 300 K. Another order, even of nearly the same energy, can halve or double a heavy mass.", "Values are capped at 50 mₑ. A heavier mass is only rough, and the interpolation's noise can make it far too light.", "In reality an actinide's 5f bands are much changed by spin–orbit coupling and by correlation, which are left out, so the figures for any edge that is made of them are only a rough guide.", "Coordinates of k are in the reciprocal axes of the conventional cell.", "The remaining notes are on the crystal's structure and ground state.", "A partly filled 5f shell has several states in r²SCAN, and a calculation can end in one that is up to 0.1 eV per atom above the lowest, with another gap and another ranking of the magnetic orders.", "r²SCAN puts the filled 5f levels of plutonium too high and the empty ones too low, so the real gap may be much wider than r²SCAN's, as it was by 1.5 to 2 eV in our tests of three dioxides.", "With spin–orbit coupling a gap in r²SCAN is usually too narrow, so it needn't be nearer the real one than the gap without.", "r²SCAN can choose the wrong magnetic order, or give one to a crystal that really has none."], "caution": "Some of these results are doubtful; see the notes after them.", "structure": {"cell": {"a": 12.403, "b": 5.4, "c": 5.97, "beta": 106.13}, "sites": [["K", "4e", 0, 0.2051, 0.25], ["Pu", "4c", 0.25, 0.25, 0], ["O", "8f", 0.112, 0.3844, 0.9301], ["O", "8f", 0.1934, -0.0143, 0.1601]], "relaxed_in": "r²SCAN", "starting_structure": "a calculated one from the Alexandria database"}, "values": {"electron_mass_mₑ": 4.6, "electron_masses_by_direction_mₑ": {"along c": 2.9, "along b": 3.2, "normal to the bc plane": "over 50"}, "electron_density_of_states_mass_mₑ": 6.8, "effective_density_of_conduction_states_at_300_K_per_cm3": 4.5e+20, "conduction_bottom_at": "zone-boundary point k = (0.5, 0.5, −0.5)", "distance_to_the_next_conduction_band_of_its_spin_eV": 0.06, "hole_mass_mₑ": 10, "hole_masses_by_direction_mₑ": {"at 2° from c": 7.1, "along b": 9.0, "at 2° from the normal to the bc plane": 28}, "hole_density_of_states_mass_mₑ": 11, "effective_density_of_valence_states_at_300_K_per_cm3": 8.7e+20, "valence_top_at": "near k = (0.2, 0.33, 0.3)", "distance_to_the_next_valence_band_of_its_spin_eV": 0.01}, "ground_state": {"method": "r²SCAN", "program": "dft", "energy_above_hull_meV_per_atom": 30, "magnetic_order": "antiferromagnetic"}, "notes_on_the_results": {"notes": ["Electrons, whose edge lies at the zone-boundary point k = (0.5, 0.5, −0.5): 2.92 mₑ along c, 3.24 along b and 540 normal to the bc plane, with a harmonic mean of 4.59. Their density-of-states mass, with all bands and valleys, is 6.81 mₑ. At the edge's own wavevector, the next band of its spin lies 0.11 eV higher. Among the states within 0.1 eV of the edge, that vertical distance falls to about 0.06 eV.", "The gap of these bands, 1.83 eV, is well under HSE06's, 3.23, so their edges may be other states than the real ones, or have other shapes.", "A check of the slopes at some points suggests that the interpolation makes the holes about 9% too heavy.", "The remaining notes are on the crystal's structure and ground state.", "The ground state's moments on plutonium are the spins alone, without the orbital moments that spin–orbit coupling brings. The real moments on plutonium, and their order, may be quite different, or they may vanish."], "on_the_method": {"known_error": "We have no test on magnets or on bands as narrow as its electrons' and holes', whose masses depend strongly on the functional, and whose real carriers often hop as small polarons."}}, "run_times": {"this_property": ["r²SCAN single point with band energies, 5 runs (12 atoms, 243 k-points, spin-polarised): from 37 s to 2.1 min (both of those: bands at 320 k-points) on 16 vCPUs, summing to 6.7 min.", "BoltzTraP2, band interpolation and Boltzmann transport (12 atoms, 16 bands, 413 irreducible k-points): 9 s on 4 vCPUs (AMD EPYC).", "Together these used 1.8 vCPU-hours."]}}